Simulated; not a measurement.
{"material": "amorphous SiO₂/largely crystalline HfO₂ with an oxide layer of 75% Al and 25% Po", "family": "dipole layers between amorphous silica and largely crystalline hafnia", "design": {"dopant": "Po", "codopant": "Al", "share": 75}, "added_cations_1e14_per_cm2": {"Al": 5.44, "Po": 1.81}, "method": "Learned potentials made this structure. NEP89 quenched the two films, and PET-MAD relaxed them, and then, with every mass set to 25 u, melted the middle of the stack at 5000 K, held it at 3200 K for 4.5 ps, cooled it to 1400 K in 9 ps and then to 100 K, and relaxed it. r²SCAN at 500 eV (PAW, Γ point, dipole correction) then relaxed it for up to 12 steps, towards 0.12 eV/Å. Atoms tagged 0 stayed where the potentials put them, and those tagged 2 moved as one body. The undoped stacks' and crystalline oxides' values were calculated beforehand in the DFT code, with the same PAW files. A threshold shift is the vacuum step of a blank, which is the same stack with a layer of HfO₂, less this stack's.", "check_against_measurements": "This method missed its check: for six elements, differences between mean shifts were 0.32 V off, where 0.25 was allowed and predicting no change gives 0.44. That supports a large change's direction, and not its size. The other quantities are unchecked. Measured with Al alone, in other stacks: +40 mV for each 10¹⁴/cm² (Suarez-Segovia et al., IEEE Electron Device Letters), and +0.12 V for 0.56 nm of its oxide (Zheng et al., IEEE Transactions on Electron Devices, 2022). No measured shift was compared for Po.", "limits": "There is no silicon channel, gate metal or fixed charge, and the layer was put at the interface by hand. The potentials have no explicit long-range electrostatics. PET-MAD's energies favour large dipoles more than r²SCAN's do, so it probably exaggerates differences between layers. The slab's free faces can set its gap. The melt's height is fixed by an assumed volume for each oxide, which the added thickness mostly repeats.", "note": "This is one small glass. Its step scatters from glass to glass by 0.6 to 1.2 V, depending on the layer, so only the mean of many is a prediction. A state's shares are as the DFT code divides it among the atoms, and another division would give other shares.", "zero_of_the_shifts": "The blank only adds HfO₂ to HfO₂, which should shift nothing, yet its vacuum step lies 0.26 ± 0.05 V from that of the stack with no layer, for an unknown cause. So the zero of these shifts is unsure by about that much, and those from the blank were mostly more negative than the measured ones.", "threshold_shift_of_all_cells_V": {"mean": -0.368, "standard_error": 0.079, "cells": 126, "mean_from_the_stack_with_no_layer": -0.106}, "left_out_of_the_mean_because": "the gap was under 0.2 eV", "r2SCAN": {"vacuum_step_hafnia_less_silica_eV": 0.344, "slab_gap_eV": 0.034, "highest_filled_state_shares": {"O": 0.94, "Si": 0.0, "Hf": 0.04, "Al": 0.0, "Po": 0.01}, "lowest_empty_state_shares": {"O": 0.53, "Si": 0.02, "Hf": 0.01, "Al": 0.0, "Po": 0.44}, "threshold_shift_V": -2.02, "largest_force_left_eV_per_angstrom": 0.668, "dopants": {"Al": {"effective_coordination_number": 4.26, "oxygen_bond_angstrom": 1.796, "share_of_its_oxygens_on_Si": 0.29, "share_of_its_oxygens_on_Hf": 0.75}, "Po": {"effective_coordination_number": 2.7, "oxygen_bond_angstrom": 2.037, "share_of_its_oxygens_on_Si": 0.4, "share_of_its_oxygens_on_Hf": 0.4}}, "Si_O_Si_bridges": 41, "oxygens_on_one_Si": 14, "O_O_bonds": 0}, "structure_from_the_learned_potentials": {"cell_angstrom": [10.5, 10.5, 29.0], "elements": "O O O O Si O O Si Si Si O O Si O O O O Si Si O O O O O Si Si O Si O O O O O Si Si Si O Si Si Si Si O O O O O O Si O O O O O O O O O O Si Si Si O O Si O O Si O O O Si O O O Hf O O Hf O O O Hf O O Hf O Hf Hf O O O O Hf Hf Hf O O O Hf Hf O O O O O O O Hf Hf Hf Hf O O Hf Hf O O O O Hf O O Hf Hf O Hf O Hf O O O Hf O O O O O O Hf O O O O O Al Al Al O O O O O O O O Al Al Po O Po O O O Al O", "tags": "010010111110011101101110100110101000000001110010011010100001000001101110212112121222212221121112211222222211111112221111121121121212121222221211111111111111111111111", "positions_angstrom": [[6.782, 2.084, 7.567], [7.793, 8.684, 10.586], [2.41, 1.189, 8.365], [6.141, 0.869, 5.328], [9.583, 5.01, 15.778], [6.708, 7.78, 6.596], [2.026, 6.877, 15.332], [0.052, 1.113, 11.561], [10.388, 6.065, 11.92], [5.976, 6.125, 11.047], [3.392, 3.849, 12.976], [4.824, 8.987, 5.449], [7.979, 6.825, 7.014], [5.068, 2.134, 12.013], [4.808, 6.151, 9.887], [1.062, 5.242, 11.053], [10.348, 5.186, 8.249], [2.505, 0.35, 9.769], [8.4, 7.32, 9.942], [9.706, 1.882, 7.97], [1.497, 1.011, 10.82], [5.908, 10.073, 11.836], [9.759, 7.02, 10.747], [5.014, 4.557, 7.765], [5.298, 0.856, 11.073], [10.426, 5.354, 6.634], [1.465, 5.712, 6.182], [3.504, 3.756, 14.643], [2.141, 9.328, 9.388], [2.702, 5.34, 8.46], [9.311, 5.004, 12.489], [10.083, 3.88, 6.078], [4.266, 2.345, 14.982], [9.359, 0.531, 8.804], [7.016, 2.098, 5.955], [4.957, 0.007, 6.056], [5.346, 5.989, 5.506], [6.513, 0.741, 8.424], [1.21, 9.049, 8.088], [5.143, 7.518, 6.116], [9.977, 2.309, 6.424], [7.38, 6.08, 10.228], [10.425, 0.147, 12.822], [5.909, 7.038, 19.995], [9.336, 6.486, 6.139], [7.905, 10.429, 8.443], [3.946, 0.358, 10.401], [2.366, 6.455, 7.333], [0.948, 1.643, 6.089], [0.362, 8.894, 14.755], [6.265, 1.299, 9.888], [7.331, 5.355, 7.203], [5.754, 6.802, 16.744], [8.602, 1.874, 5.615], [3.917, 3.743, 10.229], [1.222, 7.476, 7.878], [6.362, 3.542, 5.554], [3.753, 7.246, 6.979], [2.174, 0.802, 6.769], [0.643, 7.312, 14.608], [5.979, 4.816, 6.484], [10.334, 9.829, 8.363], [5.356, 10.391, 7.653], [4.13, 4.898, 9.081], [1.809, 9.721, 6.74], [0.689, 6.931, 12.998], [4.482, 3.649, 11.805], [3.577, 0.885, 5.948], [9.459, 0.861, 10.37], [5.673, 4.766, 11.893], [6.978, 8.811, 11.991], [8.545, 7.534, 8.334], [7.619, 5.614, 21.846], [3.394, 4.329, 18.441], [2.367, 6.734, 22.142], [2.805, 9.78, 13.387], [10.479, 4.866, 17.121], [9.369, 1.482, 22.144], [9.852, 6.456, 15.126], [7.617, 8.141, 21.654], [4.839, 1.724, 17.8], [4.117, 4.15, 23.242], [4.109, 2.893, 21.659], [5.867, 8.106, 23.605], [2.367, 1.485, 22.144], [9.426, 6.944, 20.117], [5.869, 6.732, 22.137], [4.116, 9.399, 23.24], [2.37, 5.3, 23.672], [5.626, 9.331, 18.834], [8.373, 1.982, 13.495], [0.614, 8.14, 21.656], [7.68, 8.176, 19.381], [0.727, 2.382, 16.139], [4.224, 2.841, 19.396], [5.87, 5.298, 23.666], [0.615, 2.891, 21.661], [7.898, 9.487, 17.736], [6.78, 5.399, 17.451], [5.868, 1.482, 22.142], [9.368, 2.855, 23.614], [2.365, 8.107, 23.612], [5.867, 0.046, 23.669], [2.368, 0.048, 23.67], [4.117, 0.368, 21.85], [7.617, 2.89, 21.658], [7.844, 9.193, 13.261], [8.532, 0.293, 14.43], [7.482, 2.81, 19.565], [4.041, 6.888, 15.709], [6.229, 0.133, 17.374], [0.679, 10.084, 18.273], [6.072, 4.074, 18.851], [0.617, 9.396, 23.241], [7.618, 9.395, 23.239], [9.368, 0.045, 23.671], [4.38, 5.048, 15.09], [2.535, 1.717, 19.95], [0.8, 4.719, 19.452], [9.36, 0.452, 18.208], [7.567, 1.561, 18.001], [7.618, 0.366, 21.852], [2.007, 5.715, 18.23], [4.154, 8.062, 19.422], [9.367, 8.104, 23.608], [0.634, 8.461, 19.567], [2.368, 6.885, 19.993], [7.619, 4.148, 23.239], [5.843, 1.74, 20.136], [9.366, 5.298, 23.668], [2.164, 3.745, 15.543], [0.618, 4.147, 23.245], [9.586, 0.843, 16.084], [5.866, 2.858, 23.61], [3.431, 7.194, 17.7], [0.618, 0.364, 21.851], [0.62, 5.612, 21.852], [2.366, 2.857, 23.616], [9.37, 6.731, 22.139], [4.109, 8.142, 21.656], [0.066, 2.242, 18.09], [4.117, 5.616, 21.851], [9.317, 1.715, 20.059], [8.014, 4.74, 16.075], [9.75, 5.74, 18.759], [10.458, 3.172, 19.623], [2.111, 0.497, 18.729], [2.674, 9.475, 19.496], [10.039, 3.715, 14.835], [1.471, 1.19, 14.82], [0.44, 7.114, 18.154], [8.159, 6.587, 18.146], [4.819, 8.175, 14.433], [9.296, 9.442, 19.756], [8.909, 4.205, 19.306], [9.391, 3.381, 13.199], [1.233, 10.204, 14.001], [0.36, 3.862, 9.783], [10.46, 2.697, 11.916], [4.646, 10.128, 14.163], [6.815, 0.188, 15.434], [4.28, 10.318, 16.205], [2.302, 1.492, 17.288], [3.765, 1.521, 16.42], [6.061, 7.436, 12.0]]}, "structure_after_r2SCAN": {"cell_angstrom": [10.5, 10.5, 29.0], "elements": "O O O O Si O O Si Si Si O O Si O O O O Si Si O O O O O Si Si O Si O O O O O Si Si Si O Si Si Si Si O O O O O O Si O O O O O O O O O O Si Si Si O O Si O O Si O O O Si O O O Hf O O Hf O O O Hf O O Hf O Hf Hf O O O O Hf Hf Hf O O O Hf Hf O O O O O O O Hf Hf Hf Hf O O Hf Hf O O O O Hf O O Hf Hf O Hf O Hf O O O Hf O O O O O O Hf O O O O O Al Al Al O O O O O O O O Al Al Po O Po O O O Al O", "tags": "010010111110011101101110100110101000000001110010011010100001000001101110212112121222212221121112211222222211111112221111121121121212121222221211111111111111111111111", "positions_angstrom": [[6.782, 2.084, 7.567], [7.744, 8.728, 10.636], [2.41, 1.189, 8.365], [6.141, 0.869, 5.328], [9.091, 5.244, 15.712], [6.708, 7.78, 6.596], [1.512, 6.712, 15.701], [-0.084, 1.127, 11.5], [10.348, 6.117, 11.916], [5.937, 6.164, 11.061], [3.232, 3.886, 12.778], [4.824, 8.987, 5.449], [7.979, 6.825, 7.014], [5.069, 2.179, 12.029], [4.78, 6.163, 9.888], [1.051, 5.338, 11.033], [10.348, 5.186, 8.249], [2.437, 0.382, 9.779], [8.37, 7.383, 9.961], [9.706, 1.882, 7.97], [1.33, 1.108, 10.677], [5.798, 10.084, 11.814], [9.748, 7.113, 10.76], [5.014, 4.557, 7.765], [5.236, 0.893, 11.082], [10.426, 5.354, 6.634], [1.465, 5.712, 6.182], [3.133, 3.84, 14.44], [2.124, 9.344, 9.4], [2.702, 5.34, 8.46], [9.239, 5.02, 12.316], [10.083, 3.88, 6.078], [3.883, 2.45, 14.873], [9.359, 0.531, 8.804], [7.016, 2.098, 5.955], [4.957, 0.007, 6.056], [5.346, 5.989, 5.506], [6.513, 0.741, 8.424], [1.21, 9.049, 8.088], [5.143, 7.518, 6.116], [9.977, 2.309, 6.424], [7.346, 6.143, 10.245], [10.237, -0.052, 12.539], [5.456, 7.374, 19.892], [9.336, 6.486, 6.139], [7.905, 10.429, 8.443], [3.827, 0.436, 10.508], [2.366, 6.455, 7.333], [0.948, 1.643, 6.089], [0.326, 8.925, 14.766], [6.176, 1.296, 9.867], [7.331, 5.355, 7.203], [5.399, 7.006, 16.504], [8.602, 1.874, 5.615], [3.929, 3.713, 10.179], [1.222, 7.476, 7.878], [6.362, 3.542, 5.554], [3.753, 7.246, 6.979], [2.174, 0.802, 6.769], [0.35, 7.321, 14.7], [5.979, 4.816, 6.484], [10.334, 9.829, 8.363], [5.356, 10.391, 7.653], [4.13, 4.898, 9.081], [1.809, 9.721, 6.74], [0.62, 6.866, 13.113], [4.452, 3.668, 11.764], [3.577, 0.885, 5.948], [9.303, 0.973, 10.327], [5.635, 4.789, 11.883], [6.89, 8.863, 12.029], [8.545, 7.534, 8.334], [7.132, 6.027, 21.768], [2.757, 4.561, 18.177], [1.881, 7.146, 22.065], [2.532, 10.497, 13.434], [10.094, 5.125, 16.979], [8.883, 1.894, 22.066], [9.376, 6.668, 14.992], [7.13, 8.553, 21.576], [4.337, 2.02, 17.759], [3.631, 4.562, 23.165], [3.622, 3.306, 21.582], [5.381, 8.518, 23.528], [1.88, 1.897, 22.066], [8.973, 7.34, 20.042], [5.383, 7.144, 22.06], [3.63, 9.811, 23.163], [1.884, 5.712, 23.595], [5.226, 9.649, 18.757], [8.169, 2.055, 13.334], [0.128, 8.552, 21.579], [7.208, 8.574, 19.35], [0.226, 2.675, 16.118], [3.726, 3.241, 19.306], [5.384, 5.71, 23.588], [0.129, 3.303, 21.584], [7.5, 9.86, 17.7], [6.4, 5.755, 17.496], [5.382, 1.895, 22.065], [8.882, 3.267, 23.536], [1.878, 8.519, 23.534], [5.381, 0.459, 23.591], [1.882, 0.461, 23.592], [3.63, 0.78, 21.772], [7.13, 3.302, 21.58], [7.658, 9.302, 13.347], [8.24, 0.501, 14.465], [6.968, 3.203, 19.515], [3.647, 6.99, 15.667], [5.843, 0.466, 17.338], [0.186, 10.423, 18.254], [5.521, 4.447, 18.798], [0.131, 9.808, 23.163], [7.132, 9.807, 23.161], [8.882, 0.457, 23.593], [3.887, 5.175, 14.944], [2.064, 2.092, 19.792], [0.274, 5.173, 19.344], [8.896, 0.82, 18.303], [7.102, 1.929, 17.97], [7.132, 0.778, 21.774], [1.495, 6.102, 17.963], [3.683, 8.408, 19.367], [8.88, 8.516, 23.531], [0.191, 8.795, 19.496], [1.87, 7.314, 19.879], [7.133, 4.561, 23.161], [5.346, 2.13, 20.054], [8.88, 5.71, 23.59], [1.678, 3.736, 15.114], [0.132, 4.559, 23.168], [9.089, 1.16, 16.203], [5.38, 3.27, 23.533], [3.106, 7.432, 17.635], [0.132, 0.776, 21.773], [0.133, 6.025, 21.774], [1.88, 3.27, 23.538], [8.883, 7.144, 22.061], [3.623, 8.555, 21.578], [-0.241, 2.576, 18.106], [3.63, 6.029, 21.773], [8.822, 2.174, 19.991], [7.553, 5.004, 16.108], [9.283, 6.153, 18.701], [9.995, 3.602, 19.556], [1.629, 0.859, 18.594], [2.272, 9.858, 19.306], [9.508, 3.935, 14.795], [0.301, 1.391, 14.57], [-0.064, 7.49, 18.034], [7.726, 7.04, 18.058], [4.049, 8.331, 14.299], [8.822, 9.837, 19.778], [8.37, 4.617, 19.108], [9.227, 3.434, 13.117], [0.864, 10.338, 13.919], [0.418, 3.917, 9.826], [10.37, 2.712, 11.911], [4.391, 10.294, 14.144], [6.489, 0.482, 15.351], [4.0, 10.536, 16.133], [1.806, 1.557, 16.95], [3.391, 1.714, 16.352], [5.997, 7.467, 12.032]]}, "run_times": ["melt and quench of 2 cells with the learned potential PET-MAD, 64 runs (165 atoms): 3,810 to 7,407 s each on 4 vCPUs (AMD EPYC).", "r²SCAN relaxation, 127 runs (165 atoms): 298 to 1,766 s each on 16 vCPUs (AMD EPYC, Intel Xeon).", "HSE06 single point, 4 runs (165 atoms): 636 to 881 s each on 16 vCPUs (AMD EPYC, Intel Xeon)."]}